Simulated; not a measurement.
{"formula": "CrCo5Ir6", "space_group": "Immm", "property": "Mössbauer parameters", "of": {"nucleus": "193Ir"}, "method": {"name": "r²SCAN", "program": "dft", "known_error": "These runs use the DFT code's usual PAW data, as the ground state did."}, "notes": ["The hyperfine field rests on the calculated magnetic order, leaves out its orbital and dipolar parts, which can be as large, and isn't given as a value. It has hardly been tested at this nucleus, and may be several times off.", "Spin–orbit coupling is left out, which can move the gradients at and beside Ir. In our tests it moved some heavy elements' by next to nothing, and Bi's in Bi₂Se₃ by over half.", "The gradients are those of the magnetic state, whose order, uneven filling of the orbitals or slight distortion can give a site a gradient or an asymmetry that the structure's symmetry forbids.", "The remaining notes are on the crystal's structure and ground state.", "r²SCAN puts the magnetic metals Cr, Fe and Co too low in energy beside many of their compounds, so one that has been made can seem unstable, most of all where that element is among its competing phases.", "r²SCAN can give a metal moments that are too large, or that the real one lacks, and can choose the wrong order."], "structure": {"cell": {"a": 3.8, "b": 7.192, "c": 11.326}, "sites": [["Cr", "2a", 0, 0, 0], ["Co", "2d", 0.5, 0, 0.5], ["Co", "4i", 0, 0, 0.3327], ["Co", "4j", 0.5, 0, 0.1679], ["Ir", "4h", 0, 0.2483, 0.5], ["Ir", "8l", 0, 0.2499, 0.1671]], "relaxed_in": "r²SCAN", "starting_structure": "a calculated one from the Alexandria database"}, "values": {"sites": {"Ir1": {"isomer_shift_mm_per_s": 0.71, "quadrupole_splitting_mm_per_s": 1.26, "Vzz_1e21_V_per_m2": 7.84, "asymmetry": 0.49, "Vzz_axis": "along b", "contact_hyperfine_field_T": null}, "Ir2": {"isomer_shift_mm_per_s": 0.63, "quadrupole_splitting_mm_per_s": 1.24, "Vzz_1e21_V_per_m2": 7.71, "asymmetry": 0.53, "Vzz_axis": "at 41° to its shortest bond (to Co)", "contact_hyperfine_field_T": null}}, "mean_isomer_shift_mm_per_s": 0.65}, "ground_state": {"method": "r²SCAN", "program": "dft", "energy_above_hull_meV_per_atom": 103, "magnetic_order": "ferrimagnetic"}, "notes_on_the_results": {"notes": ["The parameters are for atoms at rest. Velocities are for the γ ray of 73 keV. The splitting has the sign of eQVzz, for the ground level's tabulated quadrupole moment Q of +751 mb (Stone, IAEA, INDC(NDS)-0833, 2021). A site's number counts its element's sites in the structure's order.", "At Ir1 the calculation gives a contact hyperfine field of −26.8 T, counted as positive along the crystal's net spin moment.", "At Ir2 the calculation gives a contact hyperfine field of −50.9 T, counted as positive along the crystal's net spin moment.", "By Löwdin's projections in the DFT code, Ir1's d orbitals hold 8.01 electrons, and dxy + dx²−y² − (dxz + dyz)/2 − dz² is −0.12, with z along the axis of Vzz; Ir2's d orbitals hold 8.02 electrons, and dxy + dx²−y² − (dxz + dyz)/2 − dz² is −0.11, with z along the axis of Vzz. These counts move charge from anions to cations, so they compare only between sites with like neighbours, and to about 0.03 electron. A positive imbalance makes Vzz more positive, but uneven p orbitals, which aren't counted, often outweigh it.", "The isomer shift is against Ir metal, from the density at the nucleus by a straight line that is fitted to the measured shifts of 7 sites. So few sites make the known error itself unsure, and five of them are complex ions, which we calculated in salts of our own choice."]}, "run_times": {"this_property": ["r²SCAN single point with electric field gradients (12 atoms, 1,152 k-points, spin-polarised): 3.1 min on 16 vCPUs (Intel Xeon).", "r²SCAN single point with electric field gradients on a coarser k-mesh as a check (12 atoms, 540 k-points, spin-polarised): 4.3 min on 4 vCPUs (Intel Xeon).", "r²SCAN single point (12 atoms, 540 k-points, spin-polarised): 96 s on 16 vCPUs (Intel Xeon).", "Together these used 93 vCPU-minutes."]}}